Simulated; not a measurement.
{"kind": "a ferroelectric domain wall's energy and its barrier to moving", "material": "HfO₂", "phase": "the polar orthorhombic phase (Pca2₁), with its long axis a, its polar and spacer layers of oxygen stacked along b, and its polar axis c. Its non-polar parent is taken as the cubic fluorite", "condition": "a bulk crystal strained across its polar axis, by −1% in both directions, with c relaxed, as in a film", "wall": "180° wall on (010), with the tetragonal pattern kept and the polar layers in register", "domains": "B is A under the operation (−a,b,−c) about a cation's site of the cubic fluorite. The tetragonal pattern is the oxygen columns' alternating shift along a.", "route": "As the wall moves, each oxygen stays within its own tetrahedron of cations.", "method": "Plane-wave PAW DFT at 0 K, with no applied field and no zero-point energy, in our DFT code, whose builds are named with the runs below. The main method is r²SCAN+rVV10, on whose forces the structures were relaxed. The periodic cell has 132 sites and two walls, and is 55 Å long. Its first two vectors are the single domain's, and its third was free, under that domain's own stress, so that the energies are enthalpies. The two domains were joined at a plane and relaxed, from 1 start. The learned potential PET-MAD then relaxed 15 shaken or shifted copies of one wall, and DFT tried 2 of the other forms that it found. The step is a climbing elastic band of 9 images, on which one wall moves by 4.97 Å to its next like place, everywhere at once. PET-MAD relaxed 4 starting paths, and DFT 1 of them, with steps that the potential proposed. For those starts and steps, a rough term for long-range electric fields was added to the potential. All that was done again in r²SCAN and PBEsol, each from its own relaxed crystal. The values in LDA and HSE06 are single points on the main method's structures, stretched to each one's own lattice, which tend to agree better than separate relaxations would. At this wall the LDA can favour the form halfway through a step, where it usually has no point. So its barriers, which count from a band's ends, can lie far under its highest climbs, as they did by 21 to 69% in three alloys that are rich in Zr. Our DFT code's energies are on a 4×4×1 k-mesh through Γ, where the relaxations had it shifted, at a cutoff of 540 eV (510 in HSE06). Its search for lower electronic states was on for each of those points, which were closed shells, without spin. A real wall moves far more easily, by small nuclei and with the help of heat.", "numerical_checks": "In a few early wurtzites and PbTiO₃, VASP's wall energies and barriers on the same structures lay within 3% of these. In 19 walls a search three times as wide changed no energy by over 0.1%, and lowered no barrier by over 3.4 mJ/m² (7%). In short cells of 17 wurtzites and PbTiO₃ the RPA's wall energies lay 3 to 14% over r²SCAN's, and its barriers within 9%. In AgI, CuI and CuBr its energies were 25 to 290% higher, and its barriers up to 41%. In nine fluorites its energies lay within 3%, but for the Pbca wall's, which were about 10 mJ/m² (35 to 71%) lower, and its barriers were up to 54% higher. In longer cells GaN's values moved by under 1%, and the energy and barrier of PbTiO₃'s 90° wall by 1.5 and 11%.", "series": ["The 180° wall on (010), with the tetragonal pattern kept and the polar layers in register, moving so that each oxygen stays within its own tetrahedron of cations, in bulk HfO₂ that is strained across its polar axis, changing the biaxial strain"], "lab_check": "No measured wall energy, barrier or binding energy was found for HfO₂ or ZrO₂, so these values are unchecked. Of the first twelve 180° walls calculated in Hf₀.₅Zr₀.₅O₂, the main method's lowest is the one that is locally Pbca, which is the one that has been imaged (PMC8814215). That is a weak test, since earlier calculations agree. A preprint's line scans find more La at two of HfO₂'s walls than in the domains (arXiv:2603.15041), and our mark, set beforehand, was that La paired with a vacancy binds by over 0.05 eV at more than half of the walls. It does so at four of the six that were calculated, one of them by only 0.07 eV, and the other two give no binding, since the vacancy hops. That too is weak, as it tests only a sign, and our rule for telling a hop was settled after those runs.", "wall_energy_mJ_per_m2": {"r²SCAN+rVV10": 465.5, "r²SCAN": 434.2, "PBEsol": 435.3, "LDA": 477.2, "HSE06": 418.2}, "barrier_to_one_step_mJ_per_m2": {"r²SCAN+rVV10": 64.7, "r²SCAN": 71.4, "PBEsol": 55.7, "LDA": 41.6, "HSE06": 57.7}, "agreement": "The methods agree on the sign of the wall's energy, and span 12% of the largest value. The methods agree on the sign of the barrier, and span 42% of the largest value.", "frame": "The wall lies in the xy plane, with the domain A above it and B below, and a step moves it upwards, so that B grows. From the non-polar parent, A's cations are shifted against its anions towards +x, and B's towards −x, and at a 90° wall both towards +z as well. A row is a line of atoms along x.", "in_r²SCAN+rVV10": {"single_domain": {"lattice_Å": {"a": 5.179, "b": 4.967, "c": 5.076}, "tensile_stress_GPa": {"a": -5.3, "b": -5.1, "c": 0.0}, "change_of_polarisation_as_the_wall_passes_by_Berry_phases_µC_per_cm2": 114.3}, "expansion_across_the_wall_pm": 9, "offset_of_A's_cation_lattice_from_B's_along_x_and_y_pm": [2, 0], "rows_across_the_wall": {"columns": "element, height above the wall (Å), shift along x (Å) from the middle of its four cations in the cubic parent", "rows": ["O -7.4 0.572", "O -7.4 0.580", "O -5.0 0.009", "O -5.0 0.008", "O -2.5 0.424", "O -2.5 0.519", "O 0.0 0.000", "O 0.0 0.000", "O 2.5 -0.425", "O 2.5 -0.520", "O 5.0 -0.009", "O 5.0 -0.008", "O 7.5 -0.572", "O 7.5 -0.580"]}, "bonds_and_charges": {"about": "An ion's neighbours are the counter-ions within 1.27 times the mean of its three shortest bonds.", "in_a_domain": {"O": {"least_and_most_Bader_charge": [-1.37, -1.36]}, "Hf": {"ions_by_number_of_neighbours": {"7": 4}, "shortest_mean_longest_bond_Å": [2.019, 2.134, 2.212], "least_and_most_Bader_charge": [2.73, 2.73]}}, "within_2.9_Å_of_the_wall": {"O": {"least_and_most_Bader_charge": [-1.39, -1.34]}, "Hf": {"ions_by_number_of_neighbours": {"7": 4}, "shortest_mean_longest_bond_Å": [2.014, 2.15, 2.353], "least_and_most_Bader_charge": [2.73, 2.73]}}, "the_same_at_the_top_of_the_step": {"Hf": {"ions_by_number_of_neighbours": {"7": 4, "8": 2}, "shortest_mean_longest_bond_Å": [2.005, 2.174, 2.493], "least_and_most_Bader_charge": [2.73, 2.74]}, "O": {"least_and_most_Bader_charge": [-1.38, -1.35]}}}, "step": {"wall's_area_in_the_cell_Å2": 26.3, "images'_energies_meV": [0, 12, 54, 96, 106, 91, 102, 106, 70, 20, 0], "share_of_the_step's_dipole_by_formal_charges": [0.0, 0.05, 0.14, 0.25, 0.35, 0.49, 0.59, 0.67, 0.82, 0.93, 1.0], "furthest_move": "O, by 1.20 Å", "order": "The cell's 2 moving rows go together.", "field_that_would_tilt_every_image_below_the_start_to_first_order_MV_per_cm": 4.0}}, "in_r²SCAN": {"lattice_Å": {"a": 5.194, "b": 4.98, "c": 5.09}, "tensile_stress_GPa": {"a": -5.0, "b": -5.0, "c": 0.0}, "change_of_polarisation_as_the_wall_passes_by_Berry_phases_µC_per_cm2": 110.9}, "in_PBEsol": {"lattice_Å": {"a": 5.176, "b": 4.967, "c": 5.075}, "tensile_stress_GPa": {"a": -5.0, "b": -4.8, "c": 0.0}, "change_of_polarisation_as_the_wall_passes_by_Berry_phases_µC_per_cm2": 114.8}, "band_edges": {"about": "On the k-mesh, with the potentials lined up in the middles of the domains.", "r²SCAN+rVV10": {"gap_of_a_single_domain_eV": 4.994, "gap_of_the_cell_with_walls_eV": 4.89, "shifts_of_its_valence_and_conduction_edges_eV": [0.12, 0.02]}, "HSE06": {"gap_of_a_single_domain_eV": 6.13, "gap_of_the_cell_with_walls_eV": 6.016, "shifts_of_its_valence_and_conduction_edges_eV": [0.14, 0.02]}}, "structure_in_r²SCAN+rVV10": {"about": "The atoms within 5.5 Å of the plane where the domains were joined, in Å.", "cell": [[5.076, 0.0, 0.0], [0.0, 5.179, 0.0], [0.001, 0.0, 54.828]], "atoms": ["O 1.269 1.214 -5.202", "O 3.807 1.375 -5.202", "O 1.268 3.793 -4.807", "O 3.806 3.976 -4.807", "Hf -0.017 2.437 -3.848", "Hf 2.521 0.152 -3.848", "O 1.721 1.838 -2.799", "O 4.259 0.752 -2.799", "O 1.816 4.462 -2.203", "O 4.354 3.307 -2.203", "Hf 0.073 -0.085 -1.198", "Hf 2.611 2.675 -1.198", "O 1.268 1.161 0.003", "O 3.806 1.429 0.003", "O 1.269 3.654 0.003", "O 3.807 4.114 0.003", "Hf -0.073 2.674 1.204", "Hf 2.465 -0.085 1.204", "O 0.816 1.838 2.805", "O 3.354 0.751 2.805", "O 0.721 4.462 2.209", "O 3.259 3.306 2.208", "Hf 0.017 0.152 3.854", "Hf 2.555 2.437 3.854", "O 1.269 1.214 5.209", "O 3.807 1.375 5.208", "O 1.270 3.792 4.814", "O 3.808 3.975 4.814"]}, "run_times": ["r²SCAN+rVV10 relaxation of the unit cell in our DFT code, with starts or steps proposed by the learned potential PET-MAD, and its Berry phases, 2 runs (12 atoms): 73 to 95 s each on 8 vCPUs (AMD EPYC).", "r²SCAN+rVV10 relaxations and elastic bands of a clean wall in our DFT code, with starts or steps proposed by the learned potential PET-MAD and a rough term for long-range fields (132 atoms): 7,525 s on 16 vCPUs (AMD EPYC).", "r²SCAN+rVV10 single points in our DFT code, with a search for lower electronic states (132 atoms): 1,215 s on 16 vCPUs (AMD EPYC).", "LDA relaxation of the unit cell in our DFT code, with starts or steps proposed by the learned potential PET-MAD, and its Berry phases, 2 runs (12 atoms): 55 to 97 s each on 8 vCPUs (AMD EPYC).", "LDA single points in our DFT code, with a search for lower electronic states (132 atoms): 379 s on 16 vCPUs (AMD EPYC).", "HSE06 relaxation of the unit cell in our DFT code, with starts or steps proposed by the learned potential PET-MAD, 2 runs (12 atoms): 63 to 91 s each on 8 vCPUs (AMD EPYC).", "HSE06 single points in our DFT code, with a search for lower electronic states (132 atoms): 159 s on one H200.", "r²SCAN relaxation of the unit cell in our DFT code, with starts or steps proposed by the learned potential PET-MAD, and its Berry phases, 2 runs (12 atoms): 61 to 95 s each on 8 vCPUs (AMD EPYC).", "r²SCAN relaxations and elastic bands of a clean wall in our DFT code, with starts or steps proposed by the learned potential PET-MAD and a rough term for long-range fields (132 atoms): 6,707 s on 16 vCPUs (AMD EPYC).", "r²SCAN single points in our DFT code, with a search for lower electronic states (132 atoms): 1,274 s on 16 vCPUs (AMD EPYC).", "PBEsol relaxation of the unit cell in our DFT code, with starts or steps proposed by the learned potential PET-MAD, and its Berry phases, 2 runs (12 atoms): 63 to 70 s each on 8 vCPUs (AMD EPYC).", "PBEsol relaxations and elastic bands of a clean wall in our DFT code, with starts or steps proposed by the learned potential PET-MAD and a rough term for long-range fields (132 atoms): 5,335 s on 16 vCPUs (Intel Xeon).", "PBEsol single points in our DFT code, with a search for lower electronic states (132 atoms): 354 s on 16 vCPUs (AMD EPYC)."]}